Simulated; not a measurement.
{"formula": "Zr4NiGe", "space_group": "I422", "property": "orbital make-up of the electronic states", "method": {"name": "r²SCAN, with Löwdin's projections of the states", "program": "our DFT code", "known_error": "In our tests on 61 crystals, our DFT code and VASP agreed within 0.05 eV on a centre and 1 point on a share nine times in ten, but another choice of orbitals often changes a share by 10 to 60% of itself, and typically moves a centre by 0.1 eV, or by 0.3 for an early metal's d and 0.7 for a metal's p."}, "notes": ["Our DFT code projects the states on free atoms' orbitals, made orthogonal by Löwdin's method, and our own script averages over energy, so counts and shares are approximate.", "A shell's centre is the mean energy of the middle 80% of its filled states, over all its element's atoms, and its marks are the means around their 10% and 90% points. Its count includes its share of the bonds, so a formally empty shell has one too.", "Energies are from the Fermi level, and states are counted down to −12 eV, or −17 for Zr 4d, Ge 4s and Ge 4p. A shell may have gaps between its marks, so its centre is a mean and needn't be a level. Weight in a distant band can pull a mark far out, and the centre too.", "Densities of states are of both spins, and are converged to about 5%, except beside narrow peaks and in dips. Those at the Fermi level are averaged over about 0.1 eV, so beside a steep edge they take in its tail.", "The rest of the states lies in shells that aren't named, such as most elements' outer s, or in no orbital, as between the atoms. Most metals' empty p shells aren't projected on, so their neighbours' counts and shares take in part of that weight."], "structure": {"cell": {"a": 6.528, "c": 5.427}, "sites": [["Zr", "8j", 0.1594, 0.6594, 0.25], ["Ni", "2a", 0, 0, 0], ["Ge", "2b", 0, 0, 0.5]], "relaxed_in": "r²SCAN", "starting_structure": "a calculated one from the Alexandria database"}, "values": {"filled_shells": {"Zr 4d": {"electrons_per_atom": 3.1, "centre_eV": -1.5, "lower_mark_eV": -3.8, "upper_mark_eV": -0.3}, "Ni 3d": {"electrons_per_atom": 8.8, "centre_eV": -2.19, "lower_mark_eV": -3.0, "upper_mark_eV": -1.0}, "Ge 4s": {"electrons_per_atom": 1.3, "centre_eV": -9.07, "lower_mark_eV": -9.5, "upper_mark_eV": -5.7}, "Ge 4p": {"electrons_per_atom": 3.1, "centre_eV": -2.96, "lower_mark_eV": -4.7, "upper_mark_eV": -1.1}}, "states_at_the_fermi_level_per_eV_per_atom": 1.03, "mean_states_per_eV_per_atom_in_ranges_from_the_fermi_level": {"−1.5 to 0 eV": 1.19, "−0.3 to 0 eV": 1.0, "0 to 0.3 eV": 1.17, "0 to 1.5 eV": 0.78}, "shares_at_the_fermi_level_percent": {"Zr 4d": 73, "Ni 3d": 10, "Ge 4p": 4, "the rest": 13}, "states_at_the_fermi_level_per_eV_per_atom_of_its_element": {"Zr 4d": 1.13, "Ni 3d": 0.62, "Ge 4s": 0.012, "Ge 4p": 0.24}}, "ground_state": {"method": "r²SCAN", "program": "our DFT code", "energy_above_hull_meV_per_atom": 46, "magnetic_order": "none"}, "notes_on_the_results": {"notes": ["Within 1.5 eV of the Fermi level the density of states, per eV and atom and averaged over about 0.1 eV, is highest (1.51) at −0.75 eV. It stays above half of that from −1.63 to +0.58 eV, which reaches beyond those 1.5 eV. Within 1.5 eV of the Fermi level it is lowest (0.48) at +0.80 eV."]}, "run_times": {"this_property": ["Our DFT code, r²SCAN single point with density of states (6 atoms, 9×9×9 k-mesh, 16×16×16 k-mesh for the density of states): 24 s on 16 vCPUs (AMD EPYC)."]}}